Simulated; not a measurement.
{"step": "SiHCl3* → SiCl3* + H*", "face": "hexagonal MoSi₂(10-11)", "about": "Part of a network of reactions for the thermal atomic layer deposition of MoSi2 on itself. The slab was cut from the crystal at rev-vdW-DF2's lattice (a = 4.612, c = 6.600 Å), and is 6.8 Å thick, with its lowest 45% of atoms held and Si outermost. In rev-vdW-DF2 it had the lowest surface energy, by only 0.7%, of 24 endings of 6 low-index faces that aren't polar, each in its smallest cell, at chemical potentials midway between those of the film's equilibria with its two neighbouring solids. In rev-vdW-DF2's tests of this slab with Cl, CO and an adatom, a finer k-mesh than the energies' moved an energy of adsorption by up to 0.02 eV (1.5%), a wider cell (where the site was the same) by 0.02 eV (1.3%), and more held layers by 0.03 eV (2.0%), where the percentages are of those energies' mean size. The solid MoSi2 of a cycle's reactions is the usual form, against which this one's static energy is +0.028 eV an atom in rev-vdW-DF2. The film is taken to be this form of the crystal, though it may grow in another, or be amorphous.", "method": "Plane-wave PAW DFT in our DFT code. rev-vdW-DF2 made the structures and vibrations, from starts that learned potentials proposed, and r²SCAN+rVV10, optB88-vdW and RPBE are single points on those structures. optB88-vdW is close kin to rev-vdW-DF2, so their agreement shows little, and RPBE has no dispersion, so it binds large fragments too weakly. A star marks what is adsorbed. Each fragment is alone in its cell on a clean face, where a film that grows is crowded and rough. Energies are electronic, with no zero-point energy unless they say so. The slab is Mo18Si42, with its lowest 27 atoms held, in a cell of 1.07 nm² by 25 Å, with a dipole correction. Its k-mesh is 2×2 shifted for structures and 3×3 for energies, which are extrapolated from a Gaussian smearing of 0.2 eV. Each energy had a search for lower electronic states. rev-vdW-DF2's also tested for a magnet, and the other methods have spin only where it found one. Wavenumbers are with the slab held still, so by the reduced mass the stretch of a bond to one of its atoms is too low, by up to about half where that atom is much the lighter. Reactants and products are each at their lowest found, and apart, from runs that aren't among those timed here. For a metal complex that any cycle doses, a whole silane, H2, O2, O3 and N2O, that is only among the forms in which it lands from the gas. Free molecules and solids were relaxed in rev-vdW-DF2 too, in cells and meshes of their own, and each method has one cutoff for them and the slab. Atoms count as bonded within 1.22 times the sum of their covalent radii plus 0.1 Å, and hollows of different stacking aren't told apart.", "search": "The learned potential PET-MAD began 18 scans and 40 guesses with the bonds half made, and refined the lowest, which it also tried at 24 other places. Another learned potential climbed from 32 copies of the lowest tops. DFT tried 2 of the lowest paths, and a lower one may exist. Moves between sites and conformers are taken to be faster than the step. One calculator jumped between all these structures, which is the likely cause of any warning on its trajectory's energy.", "known_errors": ["Against 15 barriers of small molecules on Ru, Rh, Ir and NiAl, derived from measurements (three are those of functionals that match molecular beams, one of them RPBE), the mean absolute error was 0.41 eV (46% of the mean size) in rev-vdW-DF2, 0.50 (55%) in r²SCAN+rVV10, 0.35 (39%) in optB88-vdW and 0.16 (18%) in RPBE. On average rev-vdW-DF2 put the 7 from the gas 0.56 eV (77%) too low, the 5 splittings on the surface 0.29 eV (31%) too low and the 3 recombinations 0.28 eV (22%) too high. In rev-vdW-DF2, 29 differences between them of over 0.2 eV (0.87 on average) were 58% off, and 86% had the right sign. So rev-vdW-DF2 missed our pass mark (0.2 eV and 25%, with differences under 50% off and 85% right in sign). RPBE met it. Trends between faces are barely tested. No measured case had a halogen, a precursor or a large ligand, or was on Mo or a silicide.", "A random 162 steps were searched again on PET-MAD alone, about three times as hard and from another seed. In rev-vdW-DF2 its top was over 0.1 eV lower (about 14% of a typical barrier) in 24, and that much higher in 11. Only 10 of the lower ones were converged saddles that lead to the products, and those were at most 0.5 eV lower.", "As a test of the program alone, VASP made r²SCAN+rVV10 single points on the same structures for 1099 steps of smaller fragments without spin. Its barriers differed from our DFT code's by a mean 0.004 eV (0.6% of their mean size), and by at most 0.03."], "outcome": "The top is a saddle that was converged on DFT's forces, with a negative curvature along its mode. DFT relaxations from its two sides gave the structures before and after it. Those could stop at 0.05 eV/Å, so either may be a shelf and no true minimum. It's the highest point of a path of several stages, not all of which DFT followed. The reactants are still whole on both sides of this saddle, so it only changes how they're bound. ", "top_above_the_reactants_eV": {"rev-vdW-DF2": 0.32, "r²SCAN+rVV10": 0.32, "optB88-vdW": 0.39, "RPBE": 0.63, "range": "0.31 eV, 75% of their mean size (0.07 eV without RPBE)"}, "top_above_the_free_molecule_eV": {"rev-vdW-DF2": -0.09, "r²SCAN+rVV10": -0.1, "optB88-vdW": -0.13, "RPBE": 0.86, "range": "0.99 eV, 336% of their mean size (0.04 eV without RPBE)", "signs": "differ, but only by RPBE's"}, "reaction_energy_eV": {"rev-vdW-DF2": -0.68, "r²SCAN+rVV10": -0.75, "optB88-vdW": -0.62, "RPBE": -0.39, "range": "0.36 eV, 59% of their mean size (0.13 eV without RPBE)", "signs": "agree"}, "rates": {"about": "By transition-state theory, at kT/h over the highest in free energy of the top and the two sides, with no tunnelling, diffusion or count of equivalent paths. Where two fragments meet, a constant is per site, and is to be multiplied by both coverages. The adsorbate's atoms vibrate harmonically on a rigid slab, with imaginary modes and those under 50 cm⁻¹ raised to that, which understates the entropy of what is loosely bound.", "°C": [200, 300, 400], "forward": {"rev-vdW-DF2_zero_point_change_to_the_top_eV": -0.05, "rev-vdW-DF2_prefactor_over_the_top_at_300_°C_per_s": "8.2e+11", "log10_rate_constant_per_s": {"rev-vdW-DF2": [9.0, 9.5, 9.9], "r²SCAN+rVV10": [9.0, 9.5, 9.9], "optB88-vdW": [8.3, 8.9, 9.4], "RPBE": [5.7, 6.8, 7.6], "range": [3.3, 2.7, 2.3], "range_without_RPBE": [0.7, 0.6, 0.5]}}, "backward": {"rev-vdW-DF2_zero_point_change_to_the_top_eV": -0.01, "rev-vdW-DF2_prefactor_over_the_top_at_300_°C_per_s": "6.5e+12", "log10_rate_constant_per_s": {"rev-vdW-DF2": [2.2, 4.0, 5.4], "r²SCAN+rVV10": [1.4, 3.5, 4.9], "optB88-vdW": [2.1, 4.0, 5.3], "RPBE": [2.0, 3.9, 5.3], "range": [0.8, 0.5, 0.5], "range_without_RPBE": [0.8, 0.5, 0.5]}}, "from_the_gas": {"about": "Of an ideal gas that is trapped at every collision, and then either leaves or takes this step, on 15 sites a nm².", "collisions_per_site_and_s_at_10_Pa": [6900.0, 6300.0, 5800.0], "log10_chance_per_collision": {"rev-vdW-DF2": [-3.1, -3.2, -3.2], "r²SCAN+rVV10": [-3.0, -3.1, -3.1], "optB88-vdW": [-2.7, -2.8, -2.8], "RPBE": [-13.2, -11.5, -10.2], "range": [10.5, 8.7, 7.4], "range_without_RPBE": [0.4, 0.4, 0.4]}}}, "in_rev-vdW-DF2": {"apart": {"SiHCl3*": "no bond to the slab", "SiCl3*": "Si to 1 Si", "H*": "H to 1 Mo and 1 Si"}, "along_the_path": {"before": {"eV_against_the_top_on_the_structures_mesh": -0.28, "parting_Si2–H3_Å": 1.48, "bonded": "no bond to the slab"}, "top": {"eV_against_the_top_on_the_structures_mesh": 0.0, "parting_Si2–H3_Å": 1.54, "bonded": "H to 1 Mo"}, "after": {"eV_against_the_top_on_the_structures_mesh": -0.76, "parting_Si2–H3_Å": 2.04, "bonded": "Si to 1 Mo and 1 Si; H to 1 Mo and 1 Si"}}, "at_the_top": {"bonds_to_the_slab_Å": {"H3–Mo(s)": [1.96]}, "own_bonds_Å": {"Cl1–Si2": 2.05, "Si2–H3": 1.54, "Si2–Cl4": 2.05, "Si2–Cl5": 2.04}, "bader_charge_e": -0.12, "bader_charges_e": {"Cl1": -0.73, "Si2": 2.69, "H3": -0.64, "Cl4": -0.72, "Cl5": -0.73}, "work_function_eV": {"clean": 5.07, "with_it": 4.92}, "d_band_centre_of_the_bonded_atoms_when_clean_eV": -0.1, "largest_move_of_a_slab_atom_Å": 0.38, "wavenumbers_cm-1": "106i 24 32 40 73 107 164 175 184 368 460 547 573 755 1831", "structure_Å": "Cl1 0.00 0.00 2.54; Si2 -1.97 -0.44 2.13; H3 -2.50 -0.63 0.70; Cl4 -2.30 -2.33 2.84; Cl5 -3.17 0.90 3.09; Mo(s) -2.26 0.03 -1.14"}}, "notes": ["SiHCl3* is taken as it lands from the gas, with no full bond from its Si to the slab. A form with one may be much lower, and may be the one in which it lands on another face.", "In RPBE the reactant lies above the free molecule at this structure, so that method's rates here mean little."], "run_times": ["a search for a fragment's poses with the learned potential PET-MAD (65 atoms): 316 s on 16 vCPUs (AMD EPYC).", "a search for a step's saddles with the learned potential PET-MAD (65 atoms): 1,301 s on 16 vCPUs (Intel Xeon).", "rev-vdW-DF2 search for a saddle and its ends in our DFT code, with the learned potential PET-MAD choosing the steps, 2 runs (65 atoms): 657 to 2,574 s each on 16 vCPUs (Intel Xeon).", "rev-vdW-DF2 relaxation of a slab in our DFT code (60 atoms): 35 s on 16 vCPUs (Intel Xeon).", "rev-vdW-DF2 single point on a slab in our DFT code, with a search for lower electronic states, 3 runs (60 to 65 atoms): 21 to 159 s each on 16 vCPUs (AMD EPYC, Intel Xeon).", "r²SCAN+rVV10 single point on a slab in our DFT code, with a search for lower electronic states, 2 runs (60 to 65 atoms): 65 to 94 s each on 16 vCPUs (AMD EPYC, Intel Xeon).", "optB88-vdW single point on a slab in our DFT code, with a search for lower electronic states, 2 runs (60 to 65 atoms): 38 to 44 s each on 16 vCPUs (Intel Xeon).", "RPBE single point on a slab in our DFT code, with a search for lower electronic states, 2 runs (60 to 65 atoms): 31 to 33 s each on 16 vCPUs (Intel Xeon).", "searches for saddles and their ends with a learned potential, and not DFT (65 atoms): 12 s on one shared H100.", "rev-vdW-DF2 force constants of an adsorbate by finite differences in our DFT code (65 atoms): 508 s on 16 vCPUs (Intel Xeon)."]}